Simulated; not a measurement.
{"formula": "C8H7IO", "space_group": "Cc", "property": "Bader charges", "method": {"name": "r²SCAN+rVV10, with Bader's analysis of the density", "program": "our DFT code", "known_error": "In our tests on over 100 crystals, our DFT code's and VASP's mean charges of an element differed by 0.01 e in the median, and by about 0.3 e at most, in perchlorates, where our DFT code's match a calculation with all the electrons."}, "notes": ["Sites are numbered by element in the order of the structure's list, and are given only where an element's atoms differ by 0.05 e or more.", "A Bader charge is not an oxidation state: in a salt it's usually smaller, and in an alloy it also counts how the atoms share the space.", "Our own script averages the atoms' charges, and gives any maximum of the density on a bond between two like atoms of a non-metal or metalloid to those atoms.", "The values leave out spin–orbit coupling.", "The remaining notes are on the crystal's structure and ground state.", "In a crystal of molecules, the gap in r²SCAN+rVV10 was typically 35 to 45% narrower than by G₀W₀ in our tests.", "With spin–orbit coupling a gap in r²SCAN+rVV10 is usually too narrow, so it needn't be nearer the real one than the gap without."], "values": {"mean_charges_e": {"C": 0.07, "H": 0.07, "O": -1.2, "I": 0.16}, "charges_of_unlike_sites_e": {"C1": 0.0, "C2": 0.0, "C3": -0.28, "C4": -0.07, "C5": 1.0, "C6": -0.03, "C7": -0.04, "C8": -0.03}, "mean_basin_volumes_Å3": {"C": 10.2, "H": 6.3, "O": 18.5, "I": 45.5}}, "structure": {"cell": {"a": 19.18, "b": 6.822, "c": 5.807, "beta": 94.27}, "sites": [["C", "4a", 0, 0.1831, 0], ["C", "4a", 0.0322, 0.3086, 0.3836], ["C", "4a", 0.0508, 0.2417, 0.1697], ["C", "4a", 0.2813, 0.2708, 0.6147], ["C", "4a", 0.3355, 0.2331, 0.8088], ["C", "4a", 0.4102, 0.24, 0.7569], ["C", "4a", 0.43, 0.3057, 0.5432], ["C", "4a", 0.462, 0.1835, 0.9259], ["H", "4a", 0.0148, 0.1299, 0.835], ["H", "4a", 0.0721, 0.3537, 0.515], ["H", "4a", 0.2299, 0.2298, 0.6655], ["H", "4a", 0.2926, 0.1917, 0.4588], ["H", "4a", 0.2807, 0.4276, 0.5728], ["H", "4a", 0.3909, 0.3476, 0.4076], ["H", "4a", 0.4464, 0.1319, 0.0907], ["O", "4a", 0.3193, 0.202, 0.0062], ["I", "4a", 0.156, 0.2317, 0.097]], "relaxed_in": "r²SCAN+rVV10", "starting_structure": "a measured one from the Crystallography Open Database"}, "ground_state": {"method": "r²SCAN+rVV10", "program": "our DFT code", "energy_above_hull_meV_per_atom": 192, "magnetic_order": "none"}, "notes_on_the_results": {"notes": ["The remaining notes are on the crystal's structure and ground state.", "Its volume ends 6% smaller than in the measured structure from which it began. The calculation leaves out thermal and zero-point expansion."]}, "run_times": {"this_property": ["Our DFT code, r²SCAN+rVV10 single point with Bader charges (34 atoms, 120 k-points): 37 s on 16 vCPUs (Intel Xeon)."]}}